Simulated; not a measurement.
{"formula": "Bi4HgS7", "space_group": "Cm", "property": "electric field gradients and quadrupole couplings", "method": {"name": "r²SCAN+rVV10", "program": "dft", "known_error": "These runs use's own PAW data, which differ from the ground state's."}, "notes": ["Spin–orbit coupling is left out, which can move the gradients at and beside Bi and Hg. In our tests it moved some heavy elements' by next to nothing, and Bi's in Bi₂Se₃ by over half.", "We haven't compared a gradient at Hg with measurement, so the known error doesn't cover it.", "The remaining notes are on the crystal's structure and ground state.", "The ground state's two gaps alone don't show whether spin–orbit coupling has inverted the bands.", "Without spin–orbit coupling, the gap in r²SCAN+rVV10 of a compound of Pb, Bi or Po can be far wider than the real one, as it is in PbTe and Bi₂Te₃.", "With spin–orbit coupling a gap in r²SCAN+rVV10 is usually too narrow, unless the bands are inverted, so it needn't be nearer the real one than the gap without."], "caution": "Some of these results are doubtful; see the notes after them.", "structure": {"cell": {"a": 13.581, "b": 4.012, "c": 11.691, "beta": 107.56}, "sites": [["Bi", "2a", 0, 0, 0], ["Bi", "2a", 0.1531, 0, 0.4322], ["Bi", "2a", 0.3137, 0, 0.1582], ["Bi", "2a", 0.6711, 0, 0.7432], ["Hg", "2a", 0.9065, 0, 0.5674], ["S", "2a", 0.0319, 0, 0.7636], ["S", "2a", 0.2751, 0, 0.6532], ["S", "2a", 0.3458, 0, 0.9463], ["S", "2a", 0.5506, 0, 0.5171], ["S", "2a", 0.6556, 0, 0.0513], ["S", "2a", 0.7796, 0, 0.3744], ["S", "2a", 0.9612, 0, 0.2143]], "relaxed_in": "r²SCAN+rVV10", "starting_structure": "a calculated one from the Alexandria database"}, "values": {"sites": {"Bi1": {"Vzz_1e21_V_per_m2": -7.5, "asymmetry": 0.39, "Vzz_axis": "at 15° to its shortest bond (to S)", "isotope": "209Bi", "quadrupole_coupling_size_MHz": 76.5, "highest_NQR_line_MHz": 12.6}, "Bi2": {"Vzz_1e21_V_per_m2": -22.4, "asymmetry": 0.19, "Vzz_axis": "towards a neighbouring S", "isotope": "209Bi", "quadrupole_coupling_size_MHz": 228, "highest_NQR_line_MHz": 38.0}, "Bi3": {"Vzz_1e21_V_per_m2": -22.7, "asymmetry": 0.05, "Vzz_axis": "at 16° to its shortest bond (to S)", "isotope": "209Bi", "quadrupole_coupling_size_MHz": 232, "highest_NQR_line_MHz": 38.6}, "Bi4": {"Vzz_1e21_V_per_m2": -14.4, "asymmetry": 0.21, "Vzz_axis": "towards a neighbouring S", "isotope": "209Bi", "quadrupole_coupling_size_MHz": 147, "highest_NQR_line_MHz": 24.5}, "Hg": {"Vzz_1e21_V_per_m2": -52.3, "asymmetry": 0.08, "isotope": "201Hg", "quadrupole_coupling_size_MHz": 489, "highest_NQR_line_MHz": 245}, "S1": {"Vzz_1e21_V_per_m2": 6.3, "asymmetry": 0.4, "isotope": "33S", "quadrupole_coupling_size_MHz": 10.6, "highest_NQR_line_MHz": 5.42}, "S2": {"Vzz_1e21_V_per_m2": 4.37, "asymmetry": 0.23, "isotope": "33S", "quadrupole_coupling_size_MHz": 7.33, "highest_NQR_line_MHz": 3.7}, "S3": {"Vzz_1e21_V_per_m2": 4.6, "asymmetry": 0.06, "isotope": "33S", "quadrupole_coupling_size_MHz": 7.72, "highest_NQR_line_MHz": 3.86}, "S4": {"Vzz_1e21_V_per_m2": 4.15, "asymmetry": 0.26, "isotope": "33S", "quadrupole_coupling_size_MHz": 6.96, "highest_NQR_line_MHz": 3.52}, "S5": {"Vzz_1e21_V_per_m2": -10.7, "asymmetry": 0.08, "isotope": "33S", "quadrupole_coupling_size_MHz": 18.0, "highest_NQR_line_MHz": 9.02}, "S6": {"Vzz_1e21_V_per_m2": 7.54, "asymmetry": 0.02, "isotope": "33S", "quadrupole_coupling_size_MHz": 12.7, "highest_NQR_line_MHz": 6.33}, "S7": {"Vzz_1e21_V_per_m2": 1.27, "asymmetry": 0.91, "isotope": "33S", "quadrupole_coupling_size_MHz": 2.13, "highest_NQR_line_MHz": 1.2}}}, "ground_state": {"method": "r²SCAN+rVV10", "program": "dft", "energy_above_hull_meV_per_atom": 24, "magnetic_order": "none"}, "notes_on_the_results": {"notes": ["The gradients are for atoms at rest. Vzz is the tensor's principal value of largest size. A coupling is the size of eQVzz/h, for the isotope's tabulated quadrupole moment Q (Stone, IAEA, INDC(NDS)-0833, 2021, and for Bi arXiv:2503.19488). A site's number counts its element's sites in the structure's order.", "By Löwdin's projections in the DFT code, Bi2's p orbital along the axis of Vzz holds 0.77 electrons, and the two across it 0.72 each on average; Bi3's p orbital along the axis of Vzz holds 0.76 electrons, and the two across it 0.70 each on average; Bi4's p orbital along the axis of Vzz holds 0.75 electrons, and the two across it 0.71 each on average. These counts move charge from anions to cations, so they compare only between sites with like neighbours, and to about 0.03 electron. In our tests an imbalance of under 0.2 electron followed the gradient poorly.", "Where the asymmetry is near 1, Vzz's sign and axis say little."]}, "run_times": {"this_property": ["r²SCAN+rVV10 single point with electric field gradients (12 atoms, 120 k-points): 41 s on 4 vCPUs (Intel Xeon).", "r²SCAN+rVV10 single point (12 atoms, 120 k-points): 25 s on 16 vCPUs (Intel Xeon).", "Together these used 9.4 vCPU-minutes."]}}